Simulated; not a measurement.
{"formula": "LaRhPdAu", "space_group": "Pmmm", "property": "Mössbauer parameters", "of": {"nucleus": "197Au"}, "method": {"name": "r²SCAN", "program": "dft", "known_error": "Those of linear gold(I) were 11 to 38% too small, and those of square-planar gold(III) up to 1.9 mm/s off, most of all where the measured one is near zero."}, "notes": ["Spin–orbit coupling is left out, which can move the gradients at and beside Au. In our tests it moved some heavy elements' by next to nothing, and Bi's in Bi₂Se₃ by over half.", "The line was fitted to shifts from −1.47 to +2.45 mm/s, so one outside that range may be further off."], "structure": {"cell": {"a": 3.952, "b": 4.254, "c": 4.482}, "sites": [["La", "1a", 0, 0, 0], ["Rh", "1f", 0.5, 0.5, 0], ["Pd", "1d", 0.5, 0, 0.5], ["Au", "1g", 0, 0.5, 0.5]], "relaxed_in": "r²SCAN", "starting_structure": "a calculated one from the Alexandria database"}, "values": {"sites": {"Au": {"isomer_shift_mm_per_s": null, "quadrupole_splitting_mm_per_s": -2.23, "Vzz_1e21_V_per_m2": -20.9, "asymmetry": 0.13, "Vzz_axis": "along a"}}}, "ground_state": {"method": "r²SCAN", "program": "dft", "energy_above_hull_meV_per_atom": 64, "magnetic_order": "none"}, "notes_on_the_results": {"notes": ["The parameters are for atoms at rest. Velocities are for the γ ray of 77.3 keV. The splitting has the sign of eQVzz, for the ground level's tabulated quadrupole moment Q of +547 mb (Stone, IAEA, INDC(NDS)-0833, 2021).", "At Au the isomer shift comes out as +3.36 mm/s.", "By Löwdin's projections in the DFT code, Au's d orbitals hold 9.63 electrons, and dxy + dx²−y² − (dxz + dyz)/2 − dz² is −0.04, with z along the axis of Vzz. These counts move charge from anions to cations, so they compare only between sites with like neighbours, and to about 0.03 electron. A positive imbalance makes Vzz more positive, but uneven p orbitals, which aren't counted, often outweigh it.", "The isomer shift is against a source in Pt, from the density at the nucleus by a straight line that is fitted to the measured shifts of 12 sites. It misses those by nearly a fifth of their range, so the shift isn't given as a value."]}, "run_times": {"this_property": ["r²SCAN single point with electric field gradients (4 atoms, 12,996 k-points): 2.4 min on 4 vCPUs (Intel Xeon).", "r²SCAN single point with electric field gradients on a coarser k-mesh as a check (4 atoms, 5,040 k-points): 42 s on 4 vCPUs (Intel Xeon).", "r²SCAN single point (4 atoms, 2,808 k-points): 45 s on 4 vCPUs (AMD EPYC).", "Together these used 15 vCPU-minutes."]}}